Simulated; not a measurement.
{"formula": "Hg2WO4", "space_group": "C2/c", "property": "phonon spectrum", "method": {"name": "harmonic phonons by finite displacements in r²SCAN+rVV10", "program": "The DFT code for the forces and phonopy 4.13 for the interpolation, with our own scripts for the force constants and sums", "known_error": "In our tests of r²SCAN on insulators without moments, the highest optical frequency at Γ, without any longitudinal shift, was typically 1.3% from the measured one (91 crystals) and the entropy at 298 K 1.2% (62), with nine in ten within about 6 and 4%, but one soft polar mode was 30% too low."}, "notes": ["The force constants are from frozen waves at 6 distinct wavevectors, on a superlattice that is at least 9 Å across.", "The LO–TO splitting is from Born charges and ε∞ found by perturbation theory with r²SCAN.", "The optical frequencies at Γ are without the shift of the longitudinal modes.", "On a superlattice under 10 Å across the displacements may be off by 5% or more, since it has few of the long waves on which they rest.", "The sums over the modes are given whether or not the crystal survives to each temperature, and leave out anharmonicity and thermal expansion.", "An instability between the calculated wavevectors could be missed, as could a weak one to a uniform strain.", "The Debye temperature is that of a Debye spectrum with the same mean frequency, and can lie far from the usual one, which rests on the sound waves.", "The dispersion's lines are in the reciprocal axes of the conventional cell, and run from Γ up to the wave that doubles the primitive cell. A point with * is interpolated, which is least sure for the lowest branches, and can make a real mode imaginary. At ζ = 0 the longitudinal modes have their shift for that direction. On a superlattice under 10 Å across, a low mode with * can be off by half or more, as one was in our test of HfVGe.", "Wavevectors q are in the reciprocal axes of the conventional cell. After ≡ comes the shortest equivalent one.", "The values leave out spin–orbit coupling.", "The remaining notes are on the crystal's structure and ground state.", "The gap in r²SCAN+rVV10 is typically 20 to 30% too narrow, by our tests."], "structure": {"cell": {"a": 8.705, "b": 11.452, "c": 4.907, "beta": 114.24}, "sites": [["Hg", "8f", 0.1392, 0.1091, 0.4813], ["W", "4e", 0, 0.5991, 0.25], ["O", "8f", 0.1323, 0.4505, 0.1494], ["O", "8f", 0.1452, 0.3048, 0.7028]], "relaxed_in": "r²SCAN+rVV10", "starting_structure": "a calculated one from the Materials Project"}, "values": {"has_imaginary_modes": false, "highest_frequency_cm-1": 921, "optical_frequencies_at_gamma_cm-1": [44, 47, 53, 53, 54, 66, 66, 76, 77, 102, 127, 164, 168, 168, 185, 188, 195, 201, 210, 254, 263, 277, 306, 307, 353, 364, 378, 384, 420, 466, 498, 579, 682, 699, 699, 794, 816, 893, 908], "highest_longitudinal_frequency_at_gamma_cm-1": 919, "frequencies_at_zone_boundary_cm-1": {"q = (1, 0, 0) ≡ (0, 1, 0)": [17, 30, 31, 49, 53, 54, 58, 61, 65, 70, 71, 80, 100, 141, 152, 159, 172, 174, 185, 186, 201, 228, 254, 257, 282, 293, 300, 361, 383, 384, 395, 442, 471, 502, 576, 681, 702, 724, 797, 823, 903, 921], "q = (1/2, 1/2, 0)": [26, 34, 34, 45, 54, 54, 56, 58, 74, 78, 91, 93, 96, 103, 154, 165, 166, 183, 187, 197, 202, 211, 263, 271, 282, 297, 307, 358, 365, 379, 401, 414, 468, 501, 620, 688, 704, 709, 812, 839, 903, 911], "q = (0, 0, 1/2)": [31, 31, 43, 43, 56, 56, 57, 57, 64, 64, 93, 93, 110, 110, 171, 171, 183, 183, 203, 203, 207, 207, 253, 253, 284, 284, 334, 334, 380, 380, 400, 400, 488, 488, 633, 633, 729, 729, 811, 811, 900, 900], "q = (1/2, 1/2, 1/2)": [33, 42, 45, 49, 52, 54, 60, 66, 68, 72, 89, 91, 114, 116, 155, 163, 175, 193, 194, 199, 207, 214, 252, 258, 284, 297, 330, 334, 370, 374, 398, 407, 489, 493, 641, 647, 710, 718, 810, 834, 901, 904], "q = (1, 0, 1/2)": [36, 36, 43, 43, 51, 51, 64, 64, 65, 65, 86, 86, 108, 108, 172, 172, 179, 179, 196, 196, 206, 206, 248, 248, 292, 292, 333, 333, 375, 375, 409, 409, 494, 494, 629, 629, 727, 727, 817, 817, 903, 903]}, "dispersion_cm-1": {"(ζ, 0, 0)": {"ζ = 0": [0, 0, 0, 44, 47, 53, 53, 54, 66, 66, 77, 81, 102, 134, 164, 168, 172, 185, 188, 195, 201, 210, 261, 263, 283, 305, 307, 353, 364, 378, 407, 420, 466, 498, 643, 682, 699, 699, 816, 852, 893, 908], "ζ = 1/2*": [24, 26, 41, 48, 52, 54, 56, 61, 72, 79, 91, 94, 96, 105, 155, 162, 164, 183, 190, 197, 199, 212, 263, 270, 283, 300, 305, 360, 364, 380, 406, 409, 468, 501, 626, 685, 705, 707, 812, 843, 898, 912], "ζ = 1": [17, 30, 31, 49, 53, 54, 58, 61, 65, 70, 71, 80, 100, 141, 152, 159, 172, 174, 185, 186, 201, 228, 254, 257, 282, 293, 300, 361, 383, 384, 395, 442, 471, 502, 576, 681, 702, 724, 797, 823, 903, 921]}, "(0, ζ, 0)": {"ζ = 0": [0, 0, 0, 44, 47, 53, 54, 55, 66, 66, 76, 96, 102, 127, 164, 168, 168, 186, 188, 195, 202, 210, 254, 263, 277, 305, 307, 364, 375, 384, 385, 441, 466, 498, 579, 682, 699, 739, 794, 816, 908, 919], "ζ = 1/2*": [17, 19, 36, 36, 48, 56, 58, 58, 61, 65, 77, 91, 98, 134, 161, 162, 172, 179, 186, 190, 200, 222, 256, 259, 278, 299, 303, 362, 379, 386, 390, 442, 469, 500, 577, 681, 698, 734, 794, 821, 905, 920], "ζ = 1": [17, 30, 31, 49, 53, 54, 58, 61, 65, 70, 71, 80, 100, 141, 152, 159, 172, 174, 185, 186, 201, 228, 254, 257, 282, 293, 300, 361, 383, 384, 395, 442, 471, 502, 576, 681, 702, 724, 797, 823, 903, 921]}, "(0, 0, ζ)": {"ζ = 0": [0, 0, 0, 45, 47, 53, 53, 54, 66, 66, 77, 78, 102, 145, 164, 168, 168, 185, 188, 195, 201, 210, 263, 267, 277, 305, 307, 353, 364, 378, 389, 420, 466, 498, 682, 699, 699, 724, 809, 816, 893, 908], "ζ = 1/4*": [26, 28, 45, 46, 51, 52, 56, 61, 73, 79, 83, 90, 98, 117, 156, 162, 175, 186, 187, 197, 200, 213, 256, 270, 295, 299, 307, 354, 368, 376, 393, 404, 473, 499, 658, 667, 706, 737, 806, 818, 896, 904], "ζ = 1/2": [31, 31, 43, 43, 56, 56, 57, 57, 64, 64, 93, 93, 110, 110, 171, 171, 183, 183, 203, 203, 207, 207, 253, 253, 284, 284, 334, 334, 380, 380, 400, 400, 488, 488, 633, 633, 729, 729, 811, 811, 900, 900]}}, "density_of_states": {"bin_width_cm-1": 50, "percent_of_modes": [10, 19, 4, 14, 6, 8, 4, 7, 4, 4, 1, 0, 2, 2, 5, 0, 4, 1, 4]}, "mean_frequency_cm-1": 306, "mean_frequency_by_element_cm-1": {"Hg": 83, "W": 194, "O": 446}, "debye_temperature_of_the_mean_frequency_K": 587, "widest_gap_cm-1": 74, "branch_groups": [{"branches": 22, "range_cm-1": [0, 228], "kinetic_energy_percent": {"Hg": 54, "O": 25, "W": 21}}, {"branches": 10, "range_cm-1": [242, 442], "kinetic_energy_percent": {"O": 90}}, {"branches": 2, "range_cm-1": [466, 502], "kinetic_energy_percent": {"O": 98}}, {"branches": 4, "range_cm-1": [576, 744], "kinetic_energy_percent": {"O": 95}}, {"branches": 2, "range_cm-1": [794, 883], "kinetic_energy_percent": {"O": 90}}, {"branches": 2, "range_cm-1": [893, 921], "kinetic_energy_percent": {"O": 97}}], "zero_point_energy_meV_per_atom": 56.9, "vibrational_free_energy_meV_per_atom": {"50 K": 56, "100 K": 51, "200 K": 34, "298 K": 8, "600 K": -109, "1000 K": -320}, "vibrational_entropy_J_per_K_mol_atoms": {"50 K": 5.2, "100 K": 11.6, "200 K": 21.6, "298 K": 29.0, "600 K": 44.3, "1000 K": 56.5}, "isochoric_heat_capacity_J_per_K_mol_atoms": {"50 K": 7.0, "100 K": 11.7, "200 K": 17.1, "298 K": 19.9, "600 K": 23.3, "1000 K": 24.3}, "isochoric_specific_heat_at_298_K_J_per_g_K": 0.215, "mean_on_site_force_constant_N_per_m": {"Hg": 128, "W": 787, "O": 245}, "rms_displacement_along_one_axis_at_298_K_Å": {"Hg": 0.123, "W": 0.088, "O": 0.113}, "rms_displacement_along_one_axis_at_0_K_Å": {"Hg": 0.038, "W": 0.03, "O": 0.06}, "rms_displacement_by_axis_at_298_K_Å": {"Hg": {"a": 0.122, "b": 0.135, "c": 0.135}, "W": {"a": 0.099, "b": 0.085, "c": 0.089}, "O": {"a": 0.118, "b": 0.11, "c": 0.119}}}, "measured": ["Measured on Hg2WO4 (phase not stated): standard entropy 222 J/(mol K) (298 K)."], "ground_state": {"method": "r²SCAN+rVV10", "program": "dft", "energy_above_hull_meV_per_atom": 0, "magnetic_order": "none"}, "notes_on_the_results": {"notes": ["The zone's boundary is listed only where a wave doubles the cell. The softest mode there has 62% of its kinetic energy on Hg, 28% on W and 10% on O, and moves the atoms mostly along a."]}, "run_times": {"this_property": ["r²SCAN+rVV10 single point, 101 runs: from 9 s (14 atoms, 128 k-points) to 33 s (28 atoms, 64 k-points) on 16 vCPUs, summing to 38 min.", "r²SCAN DFPT permittivity and Born charges with their ground state (14 atoms, 72 k-points, further k-points of its own for the field's response): 37 s on 16 vCPUs (AMD EPYC).", "phonopy, phonon spectrum and thermal properties from given force constants (14 atoms): 5 s on 4 vCPUs (AMD EPYC).", "phonopy, phonon density of states from given force constants (14 atoms): 3 s on 4 vCPUs (AMD EPYC).", "phonopy, phonon dispersion from given force constants (14 atoms): 2 s on 4 vCPUs (AMD EPYC).", "Together these used 10 vCPU-hours."]}}